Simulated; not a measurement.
{"formula": "RbCr(SO4)2", "space_group": "P-3", "property": "orbital make-up of the electronic states", "method": {"name": "r²SCAN+U (U = 1 eV on Cr), with Löwdin's projections of the states", "program": "our DFT code", "known_error": "In our tests on eleven compounds of Cr to Ni, VASP's U, which acts on other orbitals than our DFT code's, gave the d states 1 to 9 points more of the valence edge, in one made the lowest empty state another band's, and moved the d states' centre up by up to 0.4 eV and the anion's p down by up to 0.6 in the five where those were compared, while another choice of orbitals often changes a share by 10 to 60% of itself."}, "notes": ["Our DFT code projects the states on free atoms' orbitals, made orthogonal by Löwdin's method, and our own script averages over energy, so counts and shares are approximate.", "A shell's centre is the mean energy of the middle 80% of its filled states, over all its element's atoms, and its marks are the means around their 10% and 90% points. Its count includes its share of the bonds, so a formally empty shell has one too.", "What a shell has below the lowest energy that is counted, as in the 2s bands of N, O and F, is left out, so its count can be short.", "Energies are from the valence-band top, and states are counted down to −12 eV, or −17 for Rb 4p. A shell may have gaps between its marks, so its centre is a mean and needn't be a level. Weight in a distant band can pull a mark far out, and the centre too.", "The U lowers the filled states of the shell that it acts on and raises the empty ones, so these figures depend on its size.", "The shares of the highest filled and the lowest empty state are means over any states that are degenerate with them. Those within 0.3 eV can differ, since a flatter band nearby can outweigh that state.", "The rest of the states lies in shells that aren't named, such as most elements' outer s, or in no orbital, as between the atoms. Most metals' empty p shells aren't projected on, so their neighbours' counts and shares take in part of that weight.", "These states are calculated without spin–orbit coupling, which would split Rb 4p.", "The remaining notes are on the crystal's structure and ground state.", "In our tests on oxides, the gap in r²SCAN with a U missed measured ones by 0.5 eV on average, and was about as often too wide as too narrow.", "r²SCAN+U can choose the wrong magnetic order, or give one to a crystal that really has none."], "caution": "The crystal's structure or ground state is in some doubt; see the notes after the results.", "values": {"filled_shells": {"Rb 4p": {"electrons_per_atom": 6.0, "centre_eV": -8.4, "lower_mark_eV": -8.5, "upper_mark_eV": -8.1}, "Cr 3d": {"electrons_per_atom": 4.0, "centre_eV": -2.3, "lower_mark_eV": -6.6, "upper_mark_eV": -0.2}, "S 3p": {"electrons_per_atom": 1.2, "centre_eV": -6.68, "lower_mark_eV": -7.8, "upper_mark_eV": -3.6}, "O 2p": {"electrons_per_atom": 4.9, "centre_eV": -3.43, "lower_mark_eV": -7.7, "upper_mark_eV": -0.9}}, "shares_within_0.3_eV_of_the_valence_band_top_percent": {"O 2p": 55, "Cr 3d": 41, "the rest": 3}, "shares_within_0.3_eV_of_the_conduction_band_bottom_percent": {"Cr 3d": 68, "O 2p": 18, "S 3p": 2, "the rest": 13}, "shares_of_the_highest_filled_state_percent": {"O 2p": 56, "Cr 3d": 41, "the rest": 3}, "shares_of_the_lowest_empty_state_percent": {"Cr 3d": 68, "O 2p": 17, "S 3p": 2, "the rest": 13}, "other_spins_edge_below_the_valence_band_top_eV": 0.72, "other_spins_edge_above_the_conduction_band_bottom_eV": 0.79, "top_and_bottom_have_opposite_spins": false}, "structure": {"cell": {"a": 4.8, "c": 8.377}, "sites": [["Rb", "1a", 0, 0, 0], ["Cr", "1b", 0, 0, 0.5], ["S", "2d", "1/3", "2/3", 0.3], ["O", "2d", "1/3", "2/3", 0.1268], ["O", "6g", 0.0626, 0.3569, 0.3592]], "relaxed_in": "r²SCAN+U (U = 1 eV on Cr)", "starting_structure": "a calculated one from the Open Quantum Materials Database"}, "ground_state": {"method": "r²SCAN+U", "program": "our DFT code", "energy_above_hull_meV_per_atom": 0, "magnetic_order": "ferromagnetic", "kind_of_order_is_decided_in_this_method": false}, "notes_on_the_results": {"notes": ["The highest energy at which Rb 4p holds most of the states is −8.30 eV, and the next band begins 0.25 eV above that.", "The remaining notes are on the crystal's structure and ground state.", "The magnetic order is undecided, since the lowest states are too close to rank with confidence."]}, "run_times": {"this_property": ["Our DFT code, r²SCAN+U single point with density of states (12 atoms, 108 k-points, 1,183-point k-mesh for the density of states, spin-polarised): 24 s on 16 vCPUs (AMD EPYC)."]}}